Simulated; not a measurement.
{"material": "amorphous In₂Ti₂O₇ on 4H-SiC", "family": "amorphous insulators on GaN and silicon carbide", "design": {"channel": "4H-SiC", "host": "Ti", "guest": "In", "share": 0.5, "nitrogen": 0}, "what": "one cell of amorphous In₂Ti₂O₇", "formula": "In20Ti20O70", "method": "Quenched from the melt with the learned potential PET-MAD, which also gave the vibrations, and relaxed with its cell in r²SCAN (our DFT code). The gap with vibrations is from one snapshot, so its difference from the gap at rest is noisy. A gap is at Γ. It passes over one filled level for every 20 anions, and up to as many empty ones that are spread over fewer than ten atoms. The optical permittivity is from r²SCAN in VASP.", "check_against_measurements": {"summary": "Barriers for holes were compared with 18 photoemission values from three groups, mostly of simple oxides on GaN. A change of insulator within one group's values was 0.63 eV off, against 1.03 eV for predicting no change, but among the metal oxides alone it was hardly better than predicting no change. Barriers for electrons failed the same check (1.6 eV off, no better than no change), and oxynitrides, the interface's own dipole and the other properties are unchecked.", "properties": {"barrier for holes": {"bar": "missed, with an error in a change of 0.63 eV, where 0.5 was allowed and predicting no change gives 1.03", "least_change_taken_as_resolved": "0.65 eV"}}, "failed": {"barrier for electrons": "an error in a change of 1.63 eV, against a bar of 0.50 and 1.60 for predicting no change"}}, "known_limit": "Against 12 measured cases on GaN and SiC, ten of this method's conduction edges were within about 0.8 eV, as often high as low. MgO's was about 3 eV too low, and that of an oxide of Al and Ti 1.5 eV too high. So a change in the barrier for electrons between insulators was no better than predicting none.", "caveats": ["By our own rule, a cell is partly crystallised if its cations' strongest Bragg peak is over half a perfect crystal's. Glassy ones have 0.15 to 0.4 of it, and some lie between.", "The hybrid's gaps of these glasses can miss those of real films by about 2 eV either way. Silica's is 9.9 eV against a measured 8.9 (Afanas'ev and Stesmans, 2000), and MgO's barriers on GaN are 2.3 eV for holes and 0.1 for electrons, against a measured 1.2 and 2.8 (Supardan and colleagues, 2019)."], "quench_ps": 14.1, "partly_crystallised": false, "density_g_cm3": 4.872, "optical_permittivity_zz": 4.377, "gap_ev": {"r2scan": 2.957, "hse06": 4.018, "dielectric_dependent_pbe0": 4.56, "dielectric_dependent_pbe0_with_vibrations": 4.442}, "cations": {"In": {"anions_around": 5.55, "median_bond_angstrom": 2.153}, "Ti": {"anions_around": 5.3, "median_bond_angstrom": 1.921}}, "largest_force_left_ev_angstrom": 0.023, "structure_from_learned_potential": {"lattice_angstrom": [[11.425, 0.0, 0.0], [0.0, 11.425, 0.0], [0.0, 0.0, 11.425]], "sites_fractional": [["O", 0.8345, 0.3592, 0.6899], ["In", 0.3484, 0.9976, 0.202], ["O", 0.1589, 0.7255, 0.9834], ["O", 0.1533, 0.839, 0.771], ["In", 0.9304, 0.4161, 0.0187], ["O", 0.5457, 0.4503, 0.2311], ["In", 0.9237, 0.5469, 0.4842], ["O", 0.8628, 0.6352, 0.6283], ["O", 0.1533, 0.4291, 0.3674], ["Ti", 0.4849, 0.3147, 0.1827], ["O", 0.8684, 0.2475, 0.0107], ["Ti", 0.2059, 0.8699, 0.9218], ["O", 0.4044, 0.4214, 0.742], ["Ti", 0.5538, 0.8121, 0.2869], ["O", 0.4955, 0.1079, 0.5572], ["O", 0.6011, 0.2756, 0.0595], ["O", 0.6977, 0.0271, 0.6867], ["Ti", 0.6443, 0.5594, 0.3158], ["In", 0.3008, 0.7013, 0.1177], ["O", 0.1046, 0.1388, 0.5405], ["O", 0.4112, 0.6878, 0.9636], ["In", 0.8641, 0.0087, 0.7366], ["In", 0.9893, 0.1155, 0.9588], ["O", 0.2128, 0.6546, 0.2901], ["Ti", 0.955, 0.2681, 0.6484], ["O", 0.4115, 0.1187, 0.0816], ["O", 0.8265, 0.8213, 0.0742], ["O", 0.526, 0.9239, 0.1769], ["In", 0.8686, 0.677, 0.1858], ["Ti", 0.1263, 0.3087, 0.4659], ["O", 0.8474, 0.003, 0.9195], ["O", 0.3473, 0.7833, 0.4886], ["Ti", 0.3982, 0.567, 0.8537], ["O", 0.0948, 0.4059, 0.9249], ["O", 0.2844, 0.2369, 0.4584], ["Ti", 0.427, 0.9204, 0.5229], ["O", 0.8024, 0.2823, 0.2468], ["Ti", 0.1101, 0.5106, 0.2351], ["O", 0.9934, 0.6157, 0.8284], ["Ti", 0.2216, 0.3608, 0.0514], ["O", 0.703, 0.6863, 0.8954], ["In", 0.564, 0.0339, 0.0268], ["Ti", 0.6803, 0.3446, 0.6169], ["O", 0.3285, 0.338, 0.1683], ["O", 0.3201, 0.5414, 0.5047], ["O", 0.2188, 0.5268, 0.0954], ["O", 0.8418, 0.0686, 0.3543], ["Ti", 0.1022, 0.5838, 0.9326], ["Ti", 0.558, 0.0759, 0.7053], ["O", 0.8782, 0.156, 0.5643], ["O", 0.9868, 0.156, 0.772], ["O", 0.1339, 0.013, 0.9159], ["O", 0.43, 0.7141, 0.2504], ["In", 0.477, 0.5234, 0.5953], ["O", 0.859, 0.8217, 0.7876], ["O", 0.2766, 0.991, 0.5753], ["O", 0.0567, 0.6796, 0.5222], ["O", 0.1078, 0.353, 0.6314], ["O", 0.9505, 0.3582, 0.4854], ["O", 0.9323, 0.8193, 0.2873], ["O", 0.7857, 0.4585, 0.9172], ["O", 0.0732, 0.3622, 0.1621], ["O", 0.4598, 0.6566, 0.7364], ["In", 0.5103, 0.3117, 0.8631], ["O", 0.032, 0.2197, 0.3489], ["O", 0.2486, 0.1718, 0.7672], ["In", 0.3061, 0.1204, 0.9306], ["Ti", 0.3564, 0.6502, 0.4039], ["In", 0.0061, 0.7483, 0.6876], ["O", 0.6468, 0.4928, 0.6659], ["O", 0.7214, 0.0693, 0.1228], ["O", 0.5135, 0.3506, 0.527], ["O", 0.2392, 0.5486, 0.8375], ["O", 0.501, 0.1229, 0.8635], ["O", 0.4851, 0.9224, 0.6806], ["In", 0.2278, 0.3587, 0.7698], ["Ti", 0.0916, 0.1845, 0.2006], ["In", 0.7944, 0.5668, 0.7732], ["Ti", 0.747, 0.225, 0.113], ["O", 0.996, 0.5744, 0.0791], ["O", 0.1573, 0.2029, 0.041], ["O", 0.5132, 0.4764, 0.9402], ["O", 0.2537, 0.8784, 0.1087], ["O", 0.6828, 0.7213, 0.2706], ["O", 0.6206, 0.9031, 0.9145], ["O", 0.2141, 0.112, 0.2624], ["O", 0.3532, 0.9266, 0.8948], ["O", 0.7568, 0.5197, 0.4071], ["In", 0.9689, 0.0196, 0.469], ["In", 0.4846, 0.8136, 0.8307], ["In", 0.087, 0.7659, 0.3698], ["Ti", 0.8478, 0.2381, 0.3977], ["O", 0.3734, 0.0143, 0.3843], ["O", 0.6129, 0.2483, 0.7223], ["O", 0.1193, 0.9442, 0.3949], ["O", 0.9832, 0.583, 0.3071], ["O", 0.5035, 0.2211, 0.3075], ["O", 0.5533, 0.8775, 0.4305], ["In", 0.8574, 0.9621, 0.1999], ["In", 0.658, 0.5508, 0.0114], ["O", 0.5237, 0.6068, 0.4243], ["O", 0.7201, 0.2842, 0.4712], ["In", 0.1491, 0.0302, 0.7048], ["Ti", 0.4491, 0.2266, 0.4588], ["Ti", 0.2251, 0.0635, 0.4405], ["Ti", 0.7761, 0.8419, 0.9215], ["O", 0.9934, 0.9363, 0.628], ["O", 0.3281, 0.32, 0.9339], ["O", 0.7496, 0.5396, 0.162], ["O", 0.9897, 0.0747, 0.1434]]}, "structure_after_r2scan": {"lattice_angstrom": [[11.471, -0.037, -0.259], [-0.037, 11.392, -0.209], [-0.259, -0.209, 11.417]], "sites_fractional": [["O", 0.837, 0.3559, 0.6886], ["In", 0.3582, 0.0071, 0.2067], ["O", 0.1568, 0.7274, 0.9836], ["O", 0.1573, 0.8334, 0.7686], ["In", 0.9318, 0.414, 0.0108], ["O", 0.5467, 0.4412, 0.24], ["In", 0.9278, 0.5431, 0.4803], ["O", 0.8652, 0.6286, 0.6243], ["O", 0.1429, 0.435, 0.3726], ["Ti", 0.4829, 0.3067, 0.1852], ["O", 0.8686, 0.2461, 0.0114], ["Ti", 0.21, 0.8704, 0.9246], ["O", 0.4017, 0.4188, 0.7432], ["Ti", 0.5561, 0.8158, 0.2887], ["O", 0.4954, 0.1096, 0.5633], ["O", 0.5992, 0.2799, 0.0594], ["O", 0.6986, 0.0319, 0.6869], ["Ti", 0.6422, 0.5613, 0.3169], ["In", 0.3004, 0.7049, 0.1174], ["O", 0.1019, 0.1349, 0.5419], ["O", 0.4047, 0.6963, 0.9597], ["In", 0.8647, 0.0024, 0.7337], ["In", 0.9923, 0.1161, 0.957], ["O", 0.2129, 0.6572, 0.2898], ["Ti", 0.9572, 0.264, 0.6491], ["O", 0.4175, 0.1249, 0.0859], ["O", 0.8267, 0.8184, 0.0715], ["O", 0.5282, 0.9263, 0.1784], ["In", 0.8641, 0.6791, 0.1899], ["Ti", 0.1236, 0.3135, 0.4657], ["O", 0.8507, 0.9999, 0.9185], ["O", 0.3454, 0.7871, 0.485], ["Ti", 0.3948, 0.5691, 0.8522], ["O", 0.0938, 0.4021, 0.9251], ["O", 0.2795, 0.241, 0.4623], ["Ti", 0.4253, 0.9262, 0.5234], ["O", 0.8026, 0.2848, 0.248], ["Ti", 0.1081, 0.5153, 0.2348], ["O", 0.9903, 0.6102, 0.8304], ["Ti", 0.223, 0.3616, 0.0556], ["O", 0.7085, 0.686, 0.8853], ["In", 0.5617, 0.0306, 0.0266], ["Ti", 0.6788, 0.3388, 0.6196], ["O", 0.3276, 0.3398, 0.1771], ["O", 0.3235, 0.5426, 0.4965], ["O", 0.2179, 0.529, 0.0965], ["O", 0.8414, 0.0686, 0.3467], ["Ti", 0.1025, 0.581, 0.9353], ["Ti", 0.5601, 0.0791, 0.7105], ["O", 0.8783, 0.1522, 0.5584], ["O", 0.9844, 0.1533, 0.7714], ["O", 0.1335, 0.0089, 0.9145], ["O", 0.4337, 0.7114, 0.2495], ["In", 0.4761, 0.5184, 0.5958], ["O", 0.8591, 0.8187, 0.7825], ["O", 0.2769, 0.9948, 0.5734], ["O", 0.0595, 0.6775, 0.5254], ["O", 0.1053, 0.353, 0.6341], ["O", 0.9472, 0.354, 0.4842], ["O", 0.9319, 0.8249, 0.292], ["O", 0.7844, 0.4577, 0.9121], ["O", 0.0769, 0.3631, 0.161], ["O", 0.4539, 0.6545, 0.7345], ["In", 0.5111, 0.3143, 0.8703], ["O", 0.0397, 0.2185, 0.3469], ["O", 0.2448, 0.1682, 0.7702], ["In", 0.3069, 0.1222, 0.9334], ["Ti", 0.3627, 0.6514, 0.4016], ["In", 0.0058, 0.7435, 0.6896], ["O", 0.6483, 0.4897, 0.6642], ["O", 0.7227, 0.0731, 0.117], ["O", 0.5109, 0.3448, 0.5275], ["O", 0.2356, 0.5452, 0.8405], ["O", 0.5025, 0.1245, 0.8661], ["O", 0.4847, 0.9248, 0.6818], ["In", 0.2284, 0.3552, 0.7732], ["Ti", 0.0957, 0.1858, 0.1996], ["In", 0.7999, 0.5643, 0.7684], ["Ti", 0.7472, 0.2292, 0.1094], ["O", 0.9966, 0.5739, 0.0825], ["O", 0.1602, 0.2016, 0.0411], ["O", 0.5115, 0.4854, 0.9418], ["O", 0.2638, 0.8839, 0.1053], ["O", 0.6843, 0.726, 0.2785], ["O", 0.6212, 0.9005, 0.9129], ["O", 0.2169, 0.1102, 0.2626], ["O", 0.3545, 0.9333, 0.8952], ["O", 0.7586, 0.518, 0.403], ["In", 0.9649, 0.0115, 0.4649], ["In", 0.4783, 0.8161, 0.826], ["In", 0.0881, 0.7629, 0.3767], ["Ti", 0.8415, 0.2368, 0.3993], ["O", 0.3724, 0.0247, 0.3909], ["O", 0.6132, 0.2524, 0.7305], ["O", 0.1178, 0.9429, 0.3927], ["O", 0.9827, 0.587, 0.3068], ["O", 0.4979, 0.2123, 0.3082], ["O", 0.5504, 0.8834, 0.4327], ["In", 0.8608, 0.9639, 0.192], ["In", 0.6641, 0.5591, 0.0021], ["O", 0.5274, 0.6078, 0.4278], ["O", 0.7149, 0.2787, 0.4707], ["In", 0.1503, 0.0218, 0.7014], ["Ti", 0.4427, 0.2191, 0.4576], ["Ti", 0.2178, 0.0678, 0.4399], ["Ti", 0.7778, 0.8424, 0.9165], ["O", 0.9909, 0.9305, 0.6243], ["O", 0.3297, 0.3214, 0.9404], ["O", 0.742, 0.5439, 0.1615], ["O", 0.9933, 0.074, 0.1397]]}, "run_times": ["r²SCAN and HSE06 on the channel's crystal in our DFT code (8 atoms): 8 s on 16 vCPUs (Intel Xeon).", "melt, quench and vibrations of the glass with PET-MAD, 6 runs (110 atoms): 2,303 to 4,123 s each on 4 vCPUs (AMD EPYC).", "r²SCAN relaxation of the glass in our DFT code, 6 runs (110 atoms): 194 to 642 s each on 16 vCPUs (AMD EPYC).", "levels of the glass in our DFT code, once with HSE06 and twice with dielectric-dependent PBE0, 6 runs (110 atoms): 297 to 494 s each on 16 vCPUs (AMD EPYC).", "melt and quench of the insulator on the channel with PET-MAD, 10 runs (279 atoms): 996 to 2,407 s each on 16 vCPUs (AMD EPYC, Intel Xeon).", "r²SCAN relaxation of the stack in our DFT code, 10 runs (375 atoms): 235 to 937 s each on 16 vCPUs (Intel Xeon)."]}